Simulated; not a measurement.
{"property": "core-level binding energies and their shifts (XPS)", "surface": "Ge(100)-(2×1), with one OH and one H on each dimer, and every OH on the same side of the row", "species": "ClF3 (chlorine trifluoride), after a reaction on the surface. It is split into ClF (with no bond to the surface) and 2 × F (bonded to the surface's Ge). Within the adsorbate 2 Cl–F bonds opened. Within the slab 1 Ge–Ge bond opened.", "structure_from": "r²SCAN+rVV10 in our DFT code relaxed it, after a search with a learned potential. That search was for the whole adsorbate and met this product on the way, so other products may lie lower, and the barrier to it wasn't calculated. In that functional it lies at -5.19 eV from the clean slab and the free adsorbate.", "series": ["Core levels of the products of the adsorption of fluorinating gases on Ge(100)-(2×1), with one OH and one H on each dimer, and every OH on the same side of the row, changing the gas", "Core levels of the products of the adsorption of ClF3 on the hydroxylated (100) faces of Si and Ge, changing the share of Ge", "Core levels of the products of the adsorption of ClF3 on Ge(100), changing how the surface is ended"], "slab": "The slab was cut from the bulk crystal, with 7 atomic layers and an H-capped back. The lowest 2 layers and their H are held. The best arrangements from annealing with the learned potential PET-MAD-S were at most 0.01 eV lower in DFT. Here its cell has 56 Ge, 24 H, 4 O, Cl and 3 F in all, on 1.28 nm², which makes 0.78 of the added species per nm².", "definition": "A binding energy is the energy that takes one electron out of that atom's core shell, with the other electrons relaxed and the nuclei held, as in the main line of an X-ray photoelectron spectrum (XPS). It counts from the clean face's vacuum level, with the substrate's own lines held where they are on the clean face, as spectra are aligned in practice. A measured spectrum counts from the sample's Fermi level, and so lies several eV lower, so it's the distances between the lines here, the substrate's included, that compare with one. A shift is this line less the other, so that a positive one is a higher binding energy. Its initial-state part is the change in the depth of the shell's Kohn–Sham level without a hole, and its final-state part is the rest, which is negative where the hole is better screened. Satellites, multiplets and vibrations are left out.", "method": "Plane-wave PAW DFT in VASP 6.6.1, in r²SCAN, HSE06 and PBEsol, all on that one structure, with a cutoff of 450 eV, real-space projectors, Gaussian smearing of 0.05 eV, a shifted 2×2 mesh, and the Coulomb kernel cut off across the vacuum. The PAW files are Ge_d, H, O, Cl_GW and F. Each energy is the difference of two self-consistent total energies, with and without the hole (ΔSCF). The hole is spherical and has no spin, and the rest of the core is frozen. The runs have no spin. The electron leaves the slab. Our own classical correction turns the thin slab, with a hole in every cell, into a thick solid with one hole. It treats the hole as a charge in a layered dielectric (after Komsa and Pasquarello, Phys. Rev. Lett. 110, 095505, 2013), whose permittivity is the slab's own answer to a field in r²SCAN. With a hole the bands' fillings are held, with few or no empty bands, so VASP's warnings of too few bands and of their order are expected. The energy is minimised until a step gains under 3 meV, or for at most 16 steps (twice, if those still gain over 30), in PBEsol from the ground state's orbitals, and then in each other functional from the last one's. That aims at the state which grows out of the ground state, though where the hole pulls an empty level down, electrons can drift into it. Ge's 3d shell is in the valence, so a hole in its 3p shell stands in for one in 3d. HSE06 took one point of that mesh, plus r²SCAN's change from there to the whole mesh. Charges are Bader's, from critic2, and count the hole's own. They're only a rough guide to a shift, since a hole makes its atom's basin swell, and the border between two atoms of one element moves easily. So a species' gain of Bader electrons overstates what the hole draws from the slab, most of all where its atom is bonded to the surface. A bond here is a distance within about 0.4 Å of the sum of two covalent radii.", "scale": "The calculation gives only differences, so each functional is made to match one measured line of each element, which no shift depends on: F 1s at 694.31 eV in HF gas (as given by Beach, 1985); Cl 2p3/2 at 207.39 eV in HCl gas (as given by Beach, 1985); Ge 3d5/2 at 36.85 eV in GeH4 gas (our estimate from the unresolved doublet's 36.9 eV in Perry and Jolly, 1973, on a later calibration).", "known_errors": "Our lab check was on bare and ended faces of Si, Ge, diamond and SiC, small organic molecules on Si and Ge, and bare III–V faces. r²SCAN missed 31 measured shifts between two lines of one element in one sample by 0.12 eV on average, or 25% of their mean size (HSE06 by 0.12 eV and PBEsol by 0.14 eV), and by 0.6 at most, and had the right sign in 24 of the 25 of 0.2 eV or more. It missed 6 distances between lines of unlike elements by 0.17 eV on average, or 0.06% (HSE06 by 0.16 eV and PBEsol by 0.24 eV), and by 0.3 at most. In a change of those from one species or surface to another it missed by 0.23 eV, or 25% of the changes' mean size. That met our own marks. On the molecules by which we chose the PAW files, r²SCAN's shifts differed on average from those of all-electron PySCF, whose whole core relaxes, by 0.03 eV for F (3%; 8 molecules; 0.01 eV in the final-state part alone), 0.09 eV for Cl (3%; 7 molecules; 0.03 eV in the final-state part alone) and 0.04 eV for Ge (1%; 5 molecules; 0.10 eV in the final-state part alone). In tests on a few insulators and semiconductors, a line moved by 0.03 eV on average and 0.16 at most with the holes twice as far apart, at the same coverage (21 holes, in PBEsol); by 0.03 eV on average and 0.10 at most with a thicker slab (9 holes, in PBEsol); by 0.01 eV on average and 0.08 at most with a finer k-mesh (15 holes, in PBEsol); by 0.03 eV on average and 0.13 at most with a cutoff of 600 eV and exact projectors (9 holes, in r²SCAN). No shift of a surface species from a free molecule was checked against measurements, and such a one also has the error of the face's vacuum level. The lines are for this coverage, and include the field of the species in the other cells. In three PBEsol tests outside metals, a quarter of the coverage moved a line by 0.14 to 0.37 eV, or 14 to 27% of the species' change to the vacuum level. A line also depends on its structure: bonds 0.02 Å shorter moved one molecule's Hf 4f by 0.22 eV.", "substrate": {"about": "Its own lines are of a hole on one atom near the clean slab's middle, which is only 6 Å under its outermost atoms, moved by their initial-state shifts to the mean of that element's atoms there.", "binding_energy_eV": {"Ge 3d5/2": {"r²SCAN": 33.84, "HSE06": 33.95, "PBEsol": 33.87}}, "standard_deviation_of_those_atoms'_levels_in_r²SCAN_eV": {"Ge": 0.11}, "electronic_permittivity_in_the_slab's_middle_in_r²SCAN": 14.3, "change_of_the_vacuum_level_from_the_clean_face's_in_r²SCAN_eV": 0.55}, "lines": [{"line": "F 1s", "atom": "F1", "which_is": "F, bonded to Ge of the surface", "atoms_like_it_with_itself": 1, "bond_lengths_ang": {"surface Ge": [1.74]}, "height_over_the_clean_face's_outermost_heavy_atom_ang": 0.1, "binding_energy_eV": {"r²SCAN": 688.83, "HSE06": 688.79, "PBEsol": 688.82}, "shifts": [{"from": "free ClF3's F bonded to Cl (the mean of 3 such atoms, at 693.16 eV in r²SCAN, which lie from 692.35 to 694.77)", "eV": {"r²SCAN": -4.33, "HSE06": -4.32, "PBEsol": -4.35}, "initial-state_part_in_r²SCAN_eV": -2.48, "final-state_part_in_r²SCAN_eV": -1.85}], "in_r²SCAN": {"bader_charge_without_and_with_the_hole_e": [-0.7, 0.01], "species'_gain_of_bader_electrons_with_the_hole": 0.3, "correction_for_the_hole's_images_already_included_eV": 2.47}}, {"line": "F 1s", "atom": "F2", "which_is": "F, bonded to Ge of the surface", "atoms_like_it_with_itself": 1, "bond_lengths_ang": {"surface Ge": [1.8]}, "height_over_the_clean_face's_outermost_heavy_atom_ang": -0.7, "binding_energy_eV": {"r²SCAN": 689.35, "HSE06": 689.28, "PBEsol": 689.33}, "shifts": [{"from": "free ClF3's F bonded to Cl (the mean of 3 such atoms, at 693.16 eV in r²SCAN, which lie from 692.35 to 694.77)", "eV": {"r²SCAN": -3.81, "HSE06": -3.83, "PBEsol": -3.84}, "initial-state_part_in_r²SCAN_eV": -1.55, "final-state_part_in_r²SCAN_eV": -2.26}], "in_r²SCAN": {"bader_charge_without_and_with_the_hole_e": [-0.7, -0.03], "species'_gain_of_bader_electrons_with_the_hole": 0.26, "correction_for_the_hole's_images_already_included_eV": 2.43}}, {"line": "Cl 2p3/2", "atom": "Cl3", "which_is": "Cl in ClF (which has no bond to the surface), bonded to F", "atoms_like_it_with_itself": 1, "bond_lengths_ang": {"F": [1.68]}, "height_over_the_clean_face's_outermost_heavy_atom_ang": 0.8, "doubt": "Its energy was slow to settle, probably as electrons drifted into a level that the hole pulls down. So every functional's value may include some or all of that transfer, and a measured line may be split, or lie higher. The hole draws much of an electron from the slab, although its species has no bond to the surface. That state may be weak in a spectrum, whose main line would then lie higher.", "binding_energy_eV": {"r²SCAN": 204.22, "HSE06": 204.77, "PBEsol": 204.11}, "shifts": [{"from": "free ClF3's Cl bonded to 3 F", "eV": {"r²SCAN": -8.57, "HSE06": -8.34, "PBEsol": -8.47}, "initial-state_part_in_r²SCAN_eV": -4.52, "final-state_part_in_r²SCAN_eV": -4.05}], "in_r²SCAN": {"bader_charge_without_and_with_the_hole_e": [0.38, 0.52], "species'_gain_of_bader_electrons_with_the_hole": 0.73, "correction_for_the_hole's_images_already_included_eV": 2.21}}, {"line": "F 1s", "atom": "F4", "which_is": "F in ClF (which has no bond to the surface), bonded to Cl", "atoms_like_it_with_itself": 1, "bond_lengths_ang": {"Cl": [1.68]}, "hydrogen_bonds": ["accepted from O, 1.95 Å from the H"], "height_over_the_clean_face's_outermost_heavy_atom_ang": 1.8, "doubt": "Its energy was slow to settle, probably as electrons drifted into a level that the hole pulls down. So every functional's value may include some or all of that transfer, and a measured line may be split, or lie higher. The hole draws much of an electron from the slab, although its species has no bond to the surface. That state may be weak in a spectrum, whose main line would then lie higher.", "binding_energy_eV": {"r²SCAN": 689.55, "HSE06": 689.85, "PBEsol": 689.49}, "shifts": [{"from": "free ClF3's F bonded to Cl (the mean of 3 such atoms, at 693.16 eV in r²SCAN, which lie from 692.35 to 694.77)", "eV": {"r²SCAN": -3.62, "HSE06": -3.26, "PBEsol": -3.69}, "initial-state_part_in_r²SCAN_eV": -0.39, "final-state_part_in_r²SCAN_eV": -3.23}], "in_r²SCAN": {"bader_charge_without_and_with_the_hole_e": [-0.45, 0.07], "species'_gain_of_bader_electrons_with_the_hole": 0.65, "correction_for_the_hole's_images_already_included_eV": 2.49}}, {"line": "Ge 3d5/2", "atom": "Ge5", "which_is": "surface Ge bonded to H and 2 Ge, and to F of the species", "atoms_like_it_with_itself": 1, "bond_lengths_ang": {"H": [1.54], "Ge": [2.44, 2.45], "species F": [1.74]}, "height_over_the_clean_face's_outermost_heavy_atom_ang": -1.6, "binding_energy_eV": {"r²SCAN": 34.56, "HSE06": 34.68, "PBEsol": 34.5}, "shifts": [{"from": "the substrate's own line", "eV": {"r²SCAN": 0.72, "HSE06": 0.73, "PBEsol": 0.63}, "initial-state_part_in_r²SCAN_eV": 0.24, "final-state_part_in_r²SCAN_eV": 0.48}], "in_r²SCAN": {"bader_charge_without_and_with_the_hole_e": [0.99, 0.86], "correction_for_the_hole's_images_already_included_eV": 2.21}}, {"line": "Ge 3d5/2", "atom": "Ge6", "which_is": "surface Ge bonded to O and 2 Ge, and to F of the species", "atoms_like_it_with_itself": 1, "bond_lengths_ang": {"O": [1.77], "Ge": [2.42, 2.43], "species F": [1.8]}, "height_over_the_clean_face's_outermost_heavy_atom_ang": -1.7, "binding_energy_eV": {"r²SCAN": 35.1, "HSE06": 35.24, "PBEsol": 35.01}, "shifts": [{"from": "the substrate's own line", "eV": {"r²SCAN": 1.26, "HSE06": 1.29, "PBEsol": 1.14}, "initial-state_part_in_r²SCAN_eV": 0.68, "final-state_part_in_r²SCAN_eV": 0.58}], "in_r²SCAN": {"bader_charge_without_and_with_the_hole_e": [1.18, 1.13], "correction_for_the_hole's_images_already_included_eV": 2.23}}], "agreement_of_the_functionals": {"shifts_whose_sign_they_agree_on": 6, "shifts_whose_sign_they_disagree_on": 0, "their_mean_span": "0.16 eV, or 4% of the shifts' mean size"}, "clean_face's_top_atoms'_binding_energies_in_r²SCAN_eV": ["Ge bonded to O and 3 Ge, 1.7 Å deep: 34.35", "Ge bonded to H and 3 Ge, 1.6 Å deep: 33.93", "Ge bonded to 4 Ge, 2.9 Å deep: 33.77"], "structure": {"about": "In Å, with z along the outward normal. The atoms with lines are numbered, and the rest of the species and the slab's nearest atoms follow.", "cell_ang": [[11.313, 0.0, 0.0], [0.0, 11.313, 0.0], [0.0, 0.0, 23.0]], "atoms": ["F1 0.00 0.00 0.00", "F2 -1.80 1.79 -0.75", "Cl3 -0.47 2.95 0.74", "F4 0.49 3.89 1.75", "Ge5 0.37 -0.25 -1.69", "Ge6 -2.81 2.90 -1.75", "H 1.47 -1.32 -1.60", "O -3.75 3.82 -0.56", "H 0.42 5.48 0.62", "H -4.35 3.24 -0.07", "Ge -4.19 1.40 -3.06", "Ge -1.28 4.38 -2.92", "Ge -1.42 -1.32 -2.95", "Ge 1.44 1.58 -2.91", "O 0.52 6.10 -0.11", "H 2.79 3.11 -0.22", "Ge 0.69 5.29 -1.70"]}, "run_times": ["the ground state of a slab in VASP, in PBEsol and then r²SCAN, with its answer to a field (88 atoms): 1,495 s on 16 vCPUs (AMD EPYC).", "the ground state of a slab in VASP, in PBEsol and then r²SCAN and then HSE06 (88 atoms): 2,725 s on 16 vCPUs (AMD EPYC).", "a core hole of a slab in VASP, in PBEsol and then r²SCAN, 6 runs (88 atoms): 572 to 2,417 s each on 16 vCPUs (AMD EPYC, Intel Xeon).", "a core hole of a slab in VASP, in PBEsol and then r²SCAN and then HSE06, 6 runs (88 atoms): 1,259 to 2,095 s each on 16 vCPUs (AMD EPYC, Intel Xeon)."]}